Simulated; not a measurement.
{"formula": "Gd3UO4Cl4", "space_group": "Pmm2", "property": "electric field gradients and quadrupole couplings", "method": {"name": "r²SCAN+U (U = 1 eV on uranium)", "program": "dft", "known_error": "In our tests on 74 crystals, none a known magnet or with a U, 83 quadrupole couplings lay typically 10% from the measured ones, but small ones can be far off, and in four salts with nearly degenerate d orbitals Fe's Mössbauer splittings were mostly 1.6 to 3 times too large."}, "notes": ["The gradients are for atoms at rest. Vzz is the tensor's principal value of largest size. A coupling is the size of eQVzz/h, for the isotope's tabulated quadrupole moment Q (Stone, IAEA, INDC(NDS)-0833, 2021). A site's number counts its element's sites in the structure's order.", "Spin–orbit coupling is left out, which can move the gradients at and beside Gd and U. In our tests it moved some heavy elements' by next to nothing, and Bi's in Bi₂Se₃ by over half.", "The gradient at Gd1 and Gd2 is less sure than the known error says: in our tests on three metals, Gd's was 0.4 to 1.6 times the measured one.", "The gradients are those of the magnetic state, whose order, uneven filling of the orbitals or slight distortion can give a site a gradient or an asymmetry that the structure's symmetry forbids. Where it makes a site's atoms differ, the largest is given. An NQR line leaves out the hyperfine field of that order, which would split it.", "The remaining notes are on the crystal's structure and ground state.", "The ground state's moments on uranium are the spins alone, without the orbital moments that spin–orbit coupling brings. The real moments on uranium, and their order, may be quite different, or they may vanish.", "In our tests on UO₂, CeO₂ and CeF₃, the gap in r²SCAN+U was about 1 to 3 eV too narrow (against the measured gaps in Chen and Kaltsoyannis, J. Phys. Chem. C 126, 11426, 2022; Lukens et al., Chemical Science, 2023; and Itoh et al., Journal of Luminescence, 2009).", "With spin–orbit coupling a gap in r²SCAN+U is usually too narrow, so it needn't be nearer the real one than the gap without.", "r²SCAN+U can choose the wrong magnetic order, or give one to a crystal that really has none."], "caution": "The crystal's structure or ground state is in some doubt; see the notes after the results.", "structure": {"cell": {"a": 3.97, "b": 7.907, "c": 6.834}, "sites": [["Gd", "1a", 0, 0, 0], ["Gd", "2h", 0.5, 0.2493, 0.3347], ["U", "1b", 0, 0.5, -0.0197], ["O", "1c", 0.5, 0, 0.1658], ["O", "1d", 0.5, 0.5, 0.1697], ["O", "2g", 0, 0.2469, 0.1684], ["Cl", "1a", 0, 0, 0.5348], ["Cl", "1b", 0, 0.5, 0.53], ["Cl", "2h", 0.5, 0.2461, 0.795]], "relaxed_in": "r²SCAN+U (U = 1 eV on uranium)", "starting_structure": "a calculated one, made by putting other elements into a structure from the Materials Project or the Crystallography Open Database and relaxing it with the learned potential PET-OMat"}, "values": {"sites": {"Gd1": {"Vzz_1e21_V_per_m2": 12.1, "asymmetry": 0.08, "isotope": "155Gd", "quadrupole_coupling_size_MHz": 371, "highest_NQR_line_MHz": 186}, "Gd2": {"Vzz_1e21_V_per_m2": 12.8, "asymmetry": 0.03, "isotope": "155Gd", "quadrupole_coupling_size_MHz": 393, "highest_NQR_line_MHz": 196}, "U": {"Vzz_1e21_V_per_m2": null}, "O1": {"Vzz_1e21_V_per_m2": 0.177, "asymmetry": 0.44, "isotope": "17O", "quadrupole_coupling_size_MHz": 0.109, "highest_NQR_line_MHz": 0.032}, "O2": {"Vzz_1e21_V_per_m2": -0.59, "asymmetry": 0.28, "isotope": "17O", "quadrupole_coupling_size_MHz": 0.363, "highest_NQR_line_MHz": 0.107}, "O3": {"Vzz_1e21_V_per_m2": -0.47, "asymmetry": 0.58, "isotope": "17O", "quadrupole_coupling_size_MHz": 0.29, "highest_NQR_line_MHz": 0.082}, "Cl1": {"Vzz_1e21_V_per_m2": -0.86, "asymmetry": 0.29, "Vzz_axis": "along c (towards a neighbouring Gd)", "isotope": "35Cl", "quadrupole_coupling_size_MHz": 1.69, "highest_NQR_line_MHz": 0.858}, "Cl2": {"Vzz_1e21_V_per_m2": -1.35, "asymmetry": 0.07, "Vzz_axis": "along c (towards a neighbouring U)", "isotope": "35Cl", "quadrupole_coupling_size_MHz": 2.66, "highest_NQR_line_MHz": 1.33}, "Cl3": {"Vzz_1e21_V_per_m2": -0.73, "asymmetry": 0.18, "Vzz_axis": "towards a neighbouring Gd", "isotope": "35Cl", "quadrupole_coupling_size_MHz": 1.45, "highest_NQR_line_MHz": 0.728}}}, "ground_state": {"method": "r²SCAN+U", "program": "dft", "energy_above_hull_meV_per_atom": 7, "magnetic_order": "antiferromagnetic", "kind_of_order_is_decided_in_this_method": false}, "notes_on_the_results": {"notes": ["In 10²¹ V/m², Vzz comes out as +2.85 (asymmetry 0.23) at U. That isn't given as a value, since the f shell may be partly filled, and this calculation can't be relied on for which of its orbitals are filled.", "By Löwdin's projections, Cl1's p orbital along the axis of Vzz holds 1.83 electrons, and the two across it 1.83 each on average; Cl2's p orbital along the axis of Vzz holds 1.81 electrons, and the two across it 1.83 each on average; Cl3's p orbital along the axis of Vzz holds 1.82 electrons, and the two across it 1.81 each on average. These counts move charge from anions to cations, so they compare only between sites with like neighbours, and to about 0.03 electron. In our tests an imbalance of under 0.2 electron followed the gradient poorly.", "The remaining notes are on the crystal's structure and ground state.", "The magnetic order is undecided, since the lowest states are too close to rank with confidence.", "The electrons with a U may settle in several states, and this is the lowest that a search found in this cell."]}, "run_times": {"this_property": ["r²SCAN+U single point with electric field gradients (24 atoms, 84 k-points, spin-polarised): 2.1 min on 16 vCPUs (Intel Xeon).", "r²SCAN+U single point (24 atoms, 84 k-points, spin-polarised): 39 s on 16 vCPUs (AMD EPYC).", "Together these used 43 vCPU-minutes."]}}